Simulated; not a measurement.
{"material": "amorphous SiO₂/largely crystalline HfO₂ with an oxide layer of 75% Dy and 25% Ta", "family": "dipole layers between amorphous silica and largely crystalline hafnia", "design": {"dopant": "Dy", "codopant": "Ta", "share": 25}, "added_cations_1e14_per_cm2": {"Dy": 5.44, "Ta": 1.81}, "method": "Learned potentials made this structure. NEP89 quenched the two films, and PET-MAD relaxed them, and then, with every mass set to 25 u, melted the middle of the stack at 5000 K, held it at 3200 K for 4.5 ps, cooled it to 1400 K in 9 ps and then to 100 K, and relaxed it. r²SCAN in our DFT code at 500 eV (PAW, Γ point, dipole correction) then relaxed it for up to 12 steps, towards 0.12 eV/Å. Atoms tagged 0 stayed where the potentials put them, and those tagged 2 moved as one body. The undoped stacks' and crystalline oxides' values were calculated beforehand in our DFT code, with the same PAW files. A threshold shift is the vacuum step of a blank, which is the same stack with a layer of HfO₂, less this stack's. The learned potential is poor for open 4f shells, so it melted Y in place of Dy, and only the DFT relaxation tells the two apart. There Dy is trivalent, with its 4f electrons held in the core, so their levels are left out of the gap.", "check_against_measurements": "This method missed its check: for six elements, differences between mean shifts were 0.32 V off, where 0.25 was allowed and predicting no change gives 0.44. That supports a large change's direction, and not its size. The other quantities are unchecked. Measured with Dy alone, in other stacks: about −0.25 V from a 1 nm cap, of which an unknown share reached the interface (Van Elshocht et al., Journal of Vacuum Science and Technology B 27, 209, 2009).", "limits": "There is no silicon channel, gate metal or fixed charge, and the layer was put at the interface by hand. The potentials have no explicit long-range electrostatics. PET-MAD's energies favour large dipoles more than r²SCAN's do, so it probably exaggerates differences between layers. The slab's free faces can set its gap. The melt's height is fixed by an assumed volume for each oxide, which the added thickness mostly repeats.", "note": "This is one small glass. Its step scatters from glass to glass by 0.6 to 1.2 V, depending on the layer, so only the mean of many is a prediction. A state's shares are as our DFT code divides it among the atoms, and another division would give other shares.", "caution": "Some of these results are doubtful; see the notes after them.", "zero_of_the_shifts": "The blank only adds HfO₂ to HfO₂, which should shift nothing, yet its vacuum step lies 0.26 ± 0.05 V from that of the stack with no layer, for an unknown cause. So the zero of these shifts is unsure by about that much, and those from the blank were mostly more negative than the measured ones.", "threshold_shift_of_all_cells_V": {"mean": -0.302, "standard_error": 0.072, "cells": 127, "mean_from_the_stack_with_no_layer": -0.039}, "r2SCAN": {"vacuum_step_hafnia_less_silica_eV": 0.34, "slab_gap_eV": 3.572, "highest_filled_state_shares": {"O": 0.93, "Si": 0.0, "Hf": 0.02, "Dy": 0.05, "Ta": 0.0}, "lowest_empty_state_shares": {"O": 0.65, "Si": 0.17, "Hf": 0.01, "Dy": 0.07, "Ta": 0.08}, "threshold_shift_V": -2.0, "largest_force_left_eV_per_angstrom": 0.363, "dopants": {"Dy": {"effective_coordination_number": 4.87, "oxygen_bond_angstrom": 2.234, "share_of_its_oxygens_on_Si": 0.1, "share_of_its_oxygens_on_Hf": 0.67}, "Ta": {"effective_coordination_number": 4.2, "oxygen_bond_angstrom": 1.887, "share_of_its_oxygens_on_Si": 0.14, "share_of_its_oxygens_on_Hf": 0.29}}, "Si_O_Si_bridges": 47, "oxygens_on_one_Si": 2, "O_O_bonds": 0}, "structure_from_the_learned_potentials": {"cell_angstrom": [10.5, 10.5, 29.0], "elements": "O O O O O O Si O O O O Si O Si O O O O O O Si Si O O O Si O O Si Si O O Si O O O Si Si O O O Si O Si O Si O O O O O Si Si Si O O Si Si O Si O Si O Si O O O Si O O O Si O Hf Hf O O Hf O Hf Hf O O Hf O O Hf O O O O O Hf Hf Hf O O O O O O Hf O Hf O O O Hf O Hf O Hf Hf Hf O O Hf O O O O O O Hf O O O O O O O O Hf O O O Hf Hf O O Hf Hf O O O O O O Dy O Dy O O Dy Ta Ta O O Dy Dy O Dy O O O O", "tags": "0111001010010010101010111001010000101100101101000110011100100100110111011222112211222222211111112221222212221112211111212111122211211221212221111111111111111111111111", "positions_angstrom": [[5.513, 0.102, 5.343], [9.706, 0.598, 9.632], [10.442, 6.304, 11.989], [6.313, 7.13, 10.051], [1.048, 9.253, 6.106], [4.401, 6.578, 8.231], [4.347, 3.685, 9.466], [0.268, 1.223, 5.302], [7.114, 3.458, 12.168], [9.171, 1.807, 7.288], [7.974, 6.078, 5.174], [5.688, 2.73, 11.96], [6.774, 4.021, 6.152], [9.333, 6.546, 7.915], [8.189, 0.241, 11.781], [2.059, 8.61, 8.42], [9.734, 8.803, 10.988], [5.366, 3.629, 8.234], [9.385, 6.603, 9.548], [2.837, 3.448, 8.793], [5.118, 7.688, 9.125], [8.251, 4.642, 5.952], [4.263, 5.021, 10.443], [8.038, 6.913, 11.878], [4.656, 3.794, 12.761], [6.03, 10.327, 8.357], [4.247, 4.987, 6.189], [6.364, 0.072, 9.915], [10.263, 1.562, 8.44], [2.479, 8.654, 9.968], [8.074, 7.434, 7.361], [4.642, 2.486, 5.935], [9.298, 1.867, 5.668], [9.106, 3.44, 5.23], [0.254, 0.503, 12.1], [2.879, 0.58, 5.842], [6.611, 10.48, 11.526], [1.526, 6.031, 11.462], [4.71, 0.629, 7.816], [7.489, 8.835, 5.247], [2.791, 0.764, 12.988], [4.408, 0.924, 6.226], [1.725, 7.399, 10.657], [1.846, 0.75, 11.717], [7.22, 0.104, 7.303], [4.3, 5.232, 12.073], [5.75, 8.758, 8.12], [9.016, 5.047, 7.342], [2.831, 7.26, 6.286], [1.94, 2.178, 10.944], [2.15, 10.066, 10.637], [1.318, 0.357, 6.222], [1.547, 7.996, 7.013], [1.592, 3.303, 9.845], [2.792, 5.791, 12.469], [1.327, 4.717, 10.575], [7.268, 7.373, 5.927], [4.265, 6.544, 6.609], [6.292, 8.946, 12.042], [5.257, 3.793, 6.621], [1.049, 0.831, 7.759], [6.453, 7.387, 11.633], [5.643, 7.14, 5.967], [7.098, 10.354, 5.692], [4.985, 2.604, 10.486], [4.066, 8.387, 10.135], [0.276, 7.023, 7.295], [9.607, 10.435, 11.1], [5.461, 6.361, 12.414], [0.223, 2.968, 9.079], [8.124, 0.929, 5.03], [9.433, 7.24, 11.027], [2.154, 10.014, 20.27], [0.404, 1.923, 23.54], [0.405, 7.178, 23.538], [5.657, 3.076, 23.961], [7.19, 7.232, 18.012], [5.437, 3.593, 18.381], [9.159, 8.328, 23.962], [9.156, 9.763, 22.434], [0.43, 0.842, 19.821], [5.626, 9.99, 20.339], [2.15, 8.326, 23.964], [7.404, 7.179, 23.543], [7.404, 0.674, 21.953], [3.904, 0.674, 21.951], [2.155, 4.512, 22.441], [5.655, 8.327, 23.97], [9.155, 5.885, 23.911], [5.574, 4.763, 20.202], [5.676, 7.286, 20.056], [2.148, 7.338, 20.028], [6.735, 0.235, 16.269], [2.183, 8.781, 18.516], [7.306, 0.811, 19.914], [0.535, 7.537, 18.068], [7.408, 3.4, 22.146], [3.905, 5.925, 21.956], [0.408, 5.916, 21.958], [9.129, 3.209, 16.612], [0.406, 3.391, 22.149], [3.904, 7.176, 23.542], [5.652, 0.636, 23.908], [2.154, 9.761, 22.433], [4.571, 0.544, 15.35], [0.405, 8.64, 22.14], [2.158, 5.883, 23.912], [5.656, 4.516, 22.437], [0.515, 2.316, 18.347], [3.923, 0.925, 19.826], [9.098, 7.231, 19.839], [5.654, 9.764, 22.438], [9.159, 4.514, 22.44], [7.388, 6.094, 19.77], [5.917, 8.858, 16.424], [9.304, 4.764, 20.302], [2.154, 3.46, 18.803], [3.757, 2.324, 18.276], [2.153, 3.073, 23.969], [5.731, 2.049, 19.882], [3.905, 3.399, 22.152], [0.396, 4.853, 18.122], [2.054, 4.794, 20.319], [3.892, 6.193, 19.818], [5.796, 1.128, 12.323], [9.154, 0.633, 23.906], [3.906, 8.647, 22.153], [0.404, 0.667, 21.954], [9.941, 3.664, 14.146], [9.167, 10.033, 20.25], [7.404, 5.926, 21.958], [7.152, 10.116, 18.313], [5.557, 8.708, 18.561], [9.155, 3.075, 23.966], [5.653, 5.885, 23.911], [2.174, 2.038, 20.234], [7.405, 1.93, 23.536], [0.388, 6.269, 19.736], [7.404, 8.648, 22.152], [2.154, 0.631, 23.905], [3.904, 1.926, 23.537], [9.308, 3.538, 18.657], [5.68, 4.611, 16.594], [3.918, 7.497, 18.184], [1.2, 6.341, 15.04], [0.582, 10.116, 18.268], [3.94, 10.038, 18.386], [7.571, 1.433, 14.826], [6.232, 6.654, 16.061], [6.486, 2.038, 17.255], [9.787, 1.384, 15.42], [4.269, 6.634, 15.098], [2.521, 8.975, 16.256], [9.206, 8.889, 18.245], [2.923, 0.003, 14.808], [2.67, 7.479, 15.084], [8.759, 10.192, 16.323], [3.702, 4.807, 18.367], [10.154, 5.077, 15.831], [8.659, 4.742, 12.929], [8.963, 1.976, 19.801], [7.131, 3.376, 15.638], [7.489, 4.454, 18.491], [8.024, 5.533, 14.926], [2.73, 8.754, 13.727], [1.477, 0.977, 15.395]]}, "structure_after_r2SCAN": {"cell_angstrom": [10.5, 10.5, 29.0], "elements": "O O O O O O Si O O O O Si O Si O O O O O O Si Si O O O Si O O Si Si O O Si O O O Si Si O O O Si O Si O Si O O O O O Si Si Si O O Si Si O Si O Si O Si O O O Si O O O Si O Hf Hf O O Hf O Hf Hf O O Hf O O Hf O O O O O Hf Hf Hf O O O O O O Hf O Hf O O O Hf O Hf O Hf Hf Hf O O Hf O O O O O O Hf O O O O O O O O Hf O O O Hf Hf O O Hf Hf O O O O O O Dy O Dy O O Dy Ta Ta O O Dy Dy O Dy O O O O", "tags": "0111001010010010101010111001010000101100101101000110011100100100110111011222112211222222211111112221222212221112211111212111122211211221212221111111111111111111111111", "positions_angstrom": [[5.513, 0.102, 5.343], [9.649, 0.578, 9.575], [10.426, 6.326, 11.939], [6.297, 7.094, 10.03], [1.048, 9.253, 6.106], [4.401, 6.578, 8.231], [4.345, 3.675, 9.48], [0.268, 1.223, 5.302], [7.022, 3.171, 12.356], [9.171, 1.807, 7.288], [7.974, 6.078, 5.174], [5.57, 2.6, 11.973], [6.774, 4.021, 6.152], [9.333, 6.546, 7.915], [8.116, 0.242, 11.715], [2.059, 8.61, 8.42], [9.683, 8.809, 10.943], [5.366, 3.629, 8.234], [9.359, 6.598, 9.534], [2.837, 3.448, 8.793], [5.11, 7.693, 9.128], [8.251, 4.642, 5.952], [4.238, 4.971, 10.501], [8.025, 6.893, 11.853], [4.541, 3.666, 12.734], [6.03, 10.327, 8.357], [4.247, 4.987, 6.189], [6.318, 0.046, 9.915], [10.263, 1.562, 8.44], [2.47, 8.627, 9.965], [8.074, 7.434, 7.361], [4.642, 2.486, 5.935], [9.298, 1.867, 5.668], [9.106, 3.44, 5.23], [0.196, 0.517, 12.025], [2.879, 0.58, 5.842], [6.548, 10.42, 11.531], [1.472, 6.005, 11.414], [4.71, 0.629, 7.816], [7.489, 8.835, 5.247], [2.742, 0.513, 12.934], [4.408, 0.924, 6.226], [1.732, 7.333, 10.573], [1.79, 0.694, 11.682], [7.22, 0.104, 7.303], [4.269, 5.163, 12.16], [5.75, 8.758, 8.12], [9.016, 5.047, 7.342], [2.831, 7.26, 6.286], [1.982, 2.138, 10.945], [2.07, 10.036, 10.573], [1.318, 0.357, 6.222], [1.547, 7.996, 7.013], [1.606, 3.268, 9.86], [2.729, 5.766, 12.446], [1.307, 4.682, 10.556], [7.268, 7.373, 5.927], [4.265, 6.544, 6.609], [6.253, 8.88, 12.027], [5.257, 3.793, 6.621], [1.049, 0.831, 7.759], [6.444, 7.331, 11.616], [5.643, 7.14, 5.967], [7.098, 10.354, 5.692], [4.999, 2.552, 10.444], [4.062, 8.396, 10.133], [0.276, 7.023, 7.295], [9.542, 10.44, 11.061], [5.506, 6.255, 12.386], [0.227, 2.945, 9.1], [8.124, 0.929, 5.03], [9.41, 7.248, 11.014], [1.791, 9.046, 19.811], [0.116, 0.959, 23.119], [0.117, 6.214, 23.117], [5.369, 2.112, 23.541], [6.93, 6.338, 17.676], [5.215, 2.644, 17.879], [8.87, 7.364, 23.542], [8.867, 8.799, 22.013], [0.132, -0.13, 19.401], [5.341, 9.064, 19.925], [1.862, 7.362, 23.543], [7.116, 6.216, 23.122], [7.116, -0.29, 21.533], [3.616, -0.29, 21.531], [1.867, 3.548, 22.02], [5.367, 7.364, 23.55], [8.867, 4.922, 23.491], [5.299, 3.811, 19.746], [5.365, 6.343, 19.65], [1.875, 6.394, 19.593], [6.626, -0.712, 15.928], [1.896, 7.829, 18.076], [7.015, -0.095, 19.507], [0.223, 6.556, 17.642], [7.12, 2.436, 21.726], [3.617, 4.961, 21.535], [0.12, 4.953, 21.538], [9.068, 2.495, 16.135], [0.118, 2.427, 21.728], [3.616, 6.212, 23.122], [5.364, -0.328, 23.487], [1.866, 8.797, 22.012], [4.578, -0.212, 15.069], [0.116, 7.677, 21.719], [1.869, 4.92, 23.492], [5.368, 3.553, 22.016], [0.217, 1.323, 17.84], [3.653, 0.004, 19.413], [8.83, 6.231, 19.517], [5.366, 8.8, 22.018], [8.87, 3.55, 22.02], [7.084, 5.153, 19.395], [5.654, 7.935, 16.049], [9.051, 3.771, 19.896], [1.9, 2.513, 18.352], [3.514, 1.37, 17.831], [1.865, 2.109, 23.549], [5.45, 1.119, 19.44], [3.617, 2.435, 21.731], [0.205, 3.896, 17.794], [1.827, 3.83, 19.896], [3.612, 5.219, 19.387], [5.626, 0.992, 12.319], [8.866, -0.331, 23.486], [3.618, 7.684, 21.733], [0.116, -0.297, 21.534], [10.097, 3.719, 13.676], [8.913, 9.085, 19.841], [7.116, 4.962, 21.538], [6.871, 9.174, 17.949], [5.259, 7.782, 18.16], [8.867, 2.112, 23.546], [5.365, 4.922, 23.49], [1.867, 1.086, 19.765], [7.117, 0.966, 23.115], [0.134, 5.3, 19.382], [7.116, 7.684, 21.731], [1.865, -0.333, 23.484], [3.616, 0.962, 23.116], [9.028, 2.652, 18.211], [5.546, 3.604, 16.093], [3.622, 6.555, 17.753], [1.073, 5.924, 14.773], [0.239, 9.223, 17.732], [3.638, 9.097, 18.018], [7.701, 0.425, 14.644], [6.051, 5.721, 15.717], [6.457, 1.143, 16.89], [9.86, 0.235, 15.926], [4.138, 5.787, 14.594], [2.451, 8.222, 15.871], [8.862, 7.837, 17.932], [2.877, -0.618, 14.552], [2.631, 6.842, 14.591], [8.557, 9.004, 16.063], [3.445, 3.853, 17.897], [10.064, 4.565, 15.615], [8.592, 4.627, 12.75], [8.69, 1.018, 19.271], [7.148, 2.433, 15.138], [7.237, 3.577, 18.066], [7.942, 4.988, 14.768], [2.704, 8.311, 13.356], [1.413, 0.222, 15.273]]}, "notes_on_the_results": {"known_limit": "Where our DFT code holds a lanthanide's 4f shell in the core, it uses pslibrary's PAW files with an added f projector. That projector was set by agreement with VASP, so a repeat in VASP isn't wholly independent. "}, "run_times": ["melt and quench of 2 cells with the learned potential PET-MAD, 64 runs (166 atoms): 2,088 to 6,981 s each on 4 vCPUs (AMD EPYC, Intel Xeon).", "r²SCAN relaxation in our DFT code, 127 runs (166 atoms): 126 to 1,321 s each on 16 vCPUs (AMD EPYC, Intel Xeon).", "HSE06 single point in our DFT code, 4 runs (166 atoms): 553 to 970 s each on 16 vCPUs (AMD EPYC, Intel Xeon)."]}